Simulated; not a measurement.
{"formula": "Ti2Ta3Al3", "space_group": "Pmmm", "property": "relaxed structure and formation energy", "method": {"name": "r²SCAN", "program": "dft", "known_error": "On alloys and other crystals with few anions or none in our tests, it missed measured formation enthalpies by 0.05 eV per atom and volumes by 1.5% on average. Its competing phases and elements may have used any of our builds. Put on one zero, their energies agreed within 0.13 meV per atom in nine of ten, but about one magnetic run in fifty ended in another state."}, "notes": ["A learned potential took the relaxation's first steps, and DFT finished it. No distortion of lower symmetry was looked for, except any that an order of spins or orbitals brings, so the crystal may be unstable against one.", "The values with spin–orbit coupling rest on a further run, with no atom moved. All the others leave it out.", "The hull is built from a list of measured and predicted phases of these elements, in the same method. Most of those were relaxed by a learned potential and then loosely by DFT, which in a few left the potential's cell as it was.", "In our tests the cohesive energies of 22 transition metals missed by 0.4 eV per atom on average, and a compound carries its elements' errors in proportion.", "The states at the Fermi level are averaged over about 0.1 eV.", "A label such as Ta1 counts that element's sites, in the structure's order.", "The formation energy is relative to ω-Ti (lower in r²SCAN than its usual form), bcc Ta and fcc Al.", "Our list of phases has no other structure of this formula, so none was compared."], "values": {"formation_energy_eV_per_atom": -0.277, "energy_above_hull_meV_per_atom": 78, "cohesive_energy_eV_per_atom": 5.78, "band_gap_eV": 0.0, "states_at_fermi_level_per_eV_per_atom": 0.72, "unenhanced_sommerfeld_coefficient_mJ_per_K2_per_mol_of_atoms": 1.7, "density_g_per_cm3": 8.94, "volume_Å3_per_atom": 16.71, "magnetic_order": "none", "formation_energy_with_spin_orbit_eV_per_atom": -0.277, "band_gap_with_spin_orbit_eV": 0.0, "states_at_fermi_level_with_spin_orbit_per_eV_per_atom": 0.74, "dimensions_of_bonding": 3, "is_polar": false, "nearest_neighbours_Å": {"Al–Al": 2.82, "Ta–Al": 2.82, "Ti–Ta": 2.82}, "neighbours": {"Ti": "6 Ta (4 at 2.82 and 2 at 2.99 Å) and 6 Al (2 at 2.82, 2 at 2.86 and 2 at 2.95 Å) [cuboctahedron]", "Ta1": "4 Al at 2.82 Å, 4 Ta at 2.85 Å and 4 Ti at 2.99 Å [cuboctahedron]", "Ta2": "4 Ti at 2.82 Å, 6 Al (2 at 2.83, 2 at 2.96 and 2 at 2.97 Å) and 2 Ta at 2.85 Å [cuboctahedron]", "Al1": "8 Ta (4 at 2.82 and 4 at 2.97 Å) and 4 Ti at 2.86 Å [cuboctahedron]", "Al2": "4 Al at 2.82 Å, 4 Ti at 2.82 Å and 4 Ta at 2.96 Å [cuboctahedron]", "Al3": "4 Al at 2.82 Å, 4 Ta at 2.83 Å and 4 Ti at 2.95 Å [cuboctahedron]"}, "shortest_distances_of_other_pairs_Å": {"Ti–Ti": 3.8}, "lowest_mixture_of_other_formulas": [{"formula": "Ta2Al", "space_group": "P4_2/mnm", "share_of_atoms": 0.375, "formation_energy_eV_per_atom": -0.302, "structure_is_from": "the Materials Project"}, {"formula": "TiTaAl", "space_group": "P6_3/mmc", "share_of_atoms": 0.375, "formation_energy_eV_per_atom": -0.349, "structure_is_by_analogy": true}, {"formula": "TiAl", "space_group": "P4/mmm", "share_of_atoms": 0.25, "formation_energy_eV_per_atom": -0.444, "structure_is_from": "the Materials Project"}], "energy_above_that_mixture_meV_per_atom": 78}, "structure": {"cell": {"a": 3.797, "b": 4.161, "c": 8.459}, "sites": [["Ti", "2q", 0, 0, 0.2532], ["Ta", "1e", 0, 0.5, 0], ["Ta", "2t", 0.5, 0.5, 0.2513], ["Al", "1b", 0.5, 0, 0], ["Al", "1d", 0.5, 0, 0.5], ["Al", "1g", 0, 0.5, 0.5]], "relaxed_in": "r²SCAN", "before_relaxation": {"source": "a calculated one from the Alexandria database", "space_group": "Pmmm", "cell": {"a": 3.788, "b": 4.203, "c": 8.482}, "sites": [["Ti", "2q", 0, 0, 0.2528], ["Ta", "1e", 0, 0.5, 0], ["Ta", "2t", 0.5, 0.5, 0.2496], ["Al", "1b", 0.5, 0, 0], ["Al", "1d", 0.5, 0, 0.5], ["Al", "1g", 0, 0.5, 0.5]]}}, "notes_on_the_results": {"notes": ["No lower state came from starting with parallel or opposed spins."]}, "run_times": {"relaxation_and_ground_state": ["The learned potential PET-MAD, first guess at the structure, which DFT may not use (8 atoms): 12 s on 4 vCPUs (AMD EPYC).", "r²SCAN single point, 10 runs (8 atoms): from 9 s (64 k-points, spin-polarised) to 22 s (252 k-points, spin-polarised, light settings) on 4 vCPUs (AMD EPYC), summing to 2.1 min.", "r²SCAN single point, 4 runs (16 atoms, spin-polarised, light settings): from 9 s (147 k-points) to 14 s (160 k-points) on 16 vCPUs (AMD EPYC), summing to 49 s.", "r²SCAN relaxation, 2 runs (8 atoms): 9 s (252 k-points, 7 steps) and 11 s (648 k-points, 4 steps) on 16 vCPUs (AMD EPYC).", "r²SCAN single point with band energies (8 atoms, 336 k-points, bands at 303 k-points): 8 s on 16 vCPUs (AMD EPYC).", "r²SCAN single point with density of states (8 atoms, 128 k-points, 1,024-point k-mesh for the density of states): 11 s on 4 vCPUs (AMD EPYC).", "r²SCAN+SOC single point with density of states (8 atoms, 128 k-points, 1,024-point k-mesh for the density of states): 18 s on 16 vCPUs (AMD EPYC).", "Together these used 35 vCPU-minutes."]}}